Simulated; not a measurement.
{"formula": "Sr6NiIr", "space_group": "C2/m", "property": "Mössbauer parameters", "of": {"nucleus": "193Ir"}, "method": {"name": "r²SCAN+rVV10", "program": "dft", "known_error": "These runs use the DFT code's usual PAW data, as the ground state did."}, "notes": ["The hyperfine field rests on the calculated magnetic order, leaves out its orbital and dipolar parts, which can be as large, and isn't given as a value. It has hardly been tested at this nucleus, and may be several times off.", "Spin–orbit coupling is left out, which can move the gradients at and beside Ir. In our tests it moved some heavy elements' by next to nothing, and Bi's in Bi₂Se₃ by over half.", "The gradients are those of the magnetic state, whose order, uneven filling of the orbitals or slight distortion can give a site a gradient or an asymmetry that the structure's symmetry forbids."], "caution": "The crystal's structure or ground state is in some doubt; see the notes after the results.", "structure": {"cell": {"a": 7.331, "b": 12.716, "c": 7.327, "beta": 107.37}, "sites": [["Sr", "4i", 0.2513, 0, 0.7471], ["Sr", "8j", 0.2461, 0.3438, 0.7482], ["Ni", "2a", 0, 0, 0], ["Ir", "2d", 0, 0.5, 0.5]], "relaxed_in": "r²SCAN+rVV10", "starting_structure": "a calculated one from the Alexandria database"}, "values": {"sites": {"Ir": {"isomer_shift_mm_per_s": 2.81, "quadrupole_splitting_mm_per_s": 0.13, "Vzz_1e21_V_per_m2": 0.85, "asymmetry": 0.02, "Vzz_axis": "at 43° to its shortest bond (to Sr)", "contact_hyperfine_field_T": null}}}, "ground_state": {"method": "r²SCAN+rVV10", "program": "dft", "energy_above_hull_meV_per_atom": 89, "magnetic_order": "ferromagnetic", "kind_of_order_is_decided_in_this_method": false}, "notes_on_the_results": {"notes": ["The parameters are for atoms at rest. Velocities are for the γ ray of 73 keV. The splitting has the sign of eQVzz, for the ground level's tabulated quadrupole moment Q of +751 mb (Stone, IAEA, INDC(NDS)-0833, 2021).", "At Ir, a coarser mesh of k-points changes the quadrupole splitting by 0.01 mm/s.", "At Ir the calculation gives a contact hyperfine field of −5.7 T, counted as positive along the crystal's net spin moment.", "By Löwdin's projections in the DFT code, Ir's d orbitals hold 8.38 electrons, and dxy + dx²−y² − (dxz + dyz)/2 − dz² is −0.01, with z along the axis of Vzz. These counts move charge from anions to cations, so they compare only between sites with like neighbours, and to about 0.03 electron. A positive imbalance makes Vzz more positive, but uneven p orbitals, which aren't counted, often outweigh it.", "The isomer shift is against Ir metal, from the density at the nucleus by a straight line that is fitted to the measured shifts of 7 sites. So few sites make the known error itself unsure, and five of them are complex ions, which we calculated in salts of our own choice.", "The remaining notes are on the crystal's structure and ground state.", "The magnetic order is undecided, since no order with opposed spins was tried. DFT often gives a metal weak moments that the real one lacks, so this one's may not be real."]}, "run_times": {"this_property": ["r²SCAN+rVV10 single point with electric field gradients (8 atoms, 11×11×11 k-mesh, spin-polarised): 6.8 min on 16 vCPUs (Intel Xeon).", "r²SCAN+rVV10 single point with electric field gradients on a coarser k-mesh as a check (8 atoms, 600 k-points, spin-polarised): 2.6 min on 16 vCPUs (Intel Xeon).", "r²SCAN+rVV10 single point, 2 runs (8 atoms, 288 k-points, spin-polarised): 2.4 to 6.0 min each on 16 vCPUs.", "Together these used 4.8 vCPU-hours."]}}